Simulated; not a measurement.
{"formula": "RbInSnAs2", "space_group": "C2/m", "property": "relaxed structure and formation energy", "method": {"name": "r²SCAN+rVV10", "program": "dft"}, "notes": ["A learned potential took the relaxation's first steps, and DFT finished it. No distortion of lower symmetry was looked for, except any that an order of spins or orbitals brings, so the crystal may be unstable against one.", "The values with spin–orbit coupling rest on a further run, with no atom moved. All the others leave it out.", "The hull is built from a list of measured and predicted phases of these elements, in the same method. Most of those were relaxed by a learned potential and then loosely by DFT, which in a few left the potential's cell as it was.", "A label such as As1 counts that element's sites, in the structure's order.", "Our list of phases has no other structure of this formula, so none was compared."], "caution": "Some of these results are doubtful; see the notes after them.", "values": {"formation_energy_eV_per_atom": -0.392, "energy_above_hull_meV_per_atom": 47, "cohesive_energy_eV_per_atom": 3.0, "band_gap_eV": 0.28, "gap_is_direct": false, "least_direct_gap_eV": 0.45, "density_g_per_cm3": 5.22, "volume_Å3_per_atom": 29.8, "magnetic_order": "none", "formation_energy_with_spin_orbit_eV_per_atom": -0.39, "band_gap_with_spin_orbit_eV": 0.27, "least_direct_gap_with_spin_orbit_eV": 0.44, "dimensions_of_bonding": 3, "is_polar": false, "nearest_neighbours_Å": {"In–As": 2.64, "Sn–As": 2.7, "Rb–As": 3.46}, "neighbours": {"Rb": "7 As (3 at 3.46, 2 at 3.63 and 2 at 4.10 Å), 1 Sn at 3.66 Å, 1 Rb at 3.75 Å and 2 In at 3.93 Å", "In": "4 As (2 at 2.64, 1 at 2.70 and 1 at 2.87 Å) and 1 In at 3.16 Å [InAs₄ tetrahedron, angles 101 to 117°]", "Sn": "3 As (1 at 2.70 and 2 at 2.83 Å) and 2 Sn at 3.20 Å [SnAs₃, with angles of 99 and 100°]", "As1": "2 In at 2.64 Å, 1 Sn at 2.70 Å and 3 Rb at 3.46 Å", "As2": "2 In at 2.70 and 2.87 Å, 2 Sn at 2.83 Å and 4 Rb (2 at 3.63 and 2 at 4.10 Å)"}, "shortest_distances_of_other_pairs_Å": {"In–Sn": 3.52}, "lowest_mixture_of_other_formulas": [{"formula": "RbSnAs", "space_group": "P6_3mc", "share_of_atoms": 0.6, "formation_energy_eV_per_atom": -0.49, "structure_is_by_analogy": true}, {"formula": "InAs", "space_group": "F-43m", "share_of_atoms": 0.4, "formation_energy_eV_per_atom": -0.36, "structure_is_from": "the Materials Project"}], "energy_above_that_mixture_meV_per_atom": 47}, "structure": {"cell": {"a": 17.392, "b": 4.292, "c": 9.405, "beta": 121.9}, "sites": [["Rb", "4i", 0.1137, 0, 0.0224], ["In", "4i", 0.4006, 0, 0.3404], ["Sn", "4i", 0.1725, 0, 0.4578], ["As", "4i", 0.2037, 0, 0.7711], ["As", "4i", 0.4517, 0, 0.6851]], "relaxed_in": "r²SCAN+rVV10", "before_relaxation": {"source": "a calculated one from the Alexandria database", "space_group": "C2/m", "cell": {"a": 17.753, "b": 4.354, "c": 9.73, "beta": 122.13}, "sites": [["Rb", "4i", 0.1173, 0, 0.0156], ["In", "4i", 0.4012, 0, 0.3458], ["Sn", "4i", 0.1703, 0, 0.4543], ["As", "4i", 0.203, 0, 0.7635], ["As", "4i", 0.4528, 0, 0.6831]]}}, "notes_on_the_results": {"notes": ["With a gap as narrow as this crystal's, r²SCAN+rVV10 can put the wrong valley lowest, as it does in Ge.", "Through its 4 As, In shares edges with 1 In and 2 Sn, and corners with 2 In (In–As–In 109°) and 2 Sn. Through its 3 As, Sn shares edges with 2 In, and corners with 2 In and 2 Sn (Sn–As–Sn 99°). That count leaves out Rb.", "The formation energy is relative to bcc Rb, fcc In, grey Sn and grey As.", "No moments survive from a start with parallel spins.", "The band gap is indirect, from a point near k = (0.01, 0.17, 0.49) to the zone-boundary point k = (1, 0, 0). The least direct gap lies at a point near k = (0, 0.18, 0.5). Here k is in the reciprocal axes of the conventional cell.", "In r²SCAN+rVV10, a gap as narrow as this crystal's is often half the real one, or less."], "on_the_method": {"known_error": "On compounds with a large volume per atom in our tests, it missed measured formation enthalpies by 0.06 eV per atom and volumes by 1.7% on average. Its competing phases and elements may have used any of our builds. Put on one zero, their energies agreed within 0.13 meV per atom in nine of ten, but about one magnetic run in fifty ended in another state."}}, "run_times": {"relaxation_and_ground_state": ["The learned potential PET-MAD, first guess at the structure, which DFT may not use (10 atoms): 15 s on 4 vCPUs (AMD EPYC).", "r²SCAN+rVV10 single point, 2 runs (10 atoms): 12 s (48 k-points) and 29 s (36 k-points, spin-polarised) on 4 vCPUs (Intel Xeon).", "r²SCAN+rVV10 single point (10 atoms, 135 k-points): 10 s on 16 vCPUs (Intel Xeon).", "r²SCAN+rVV10 relaxation (10 atoms, 60 k-points, 8 steps): 26 s on 16 vCPUs (Intel Xeon).", "r²SCAN+rVV10 single point with band energies, 4 runs (10 atoms, 96 k-points): from 9 s (bands at 50 k-points) to 15 s (bands at 75 k-points) on 16 vCPUs (Intel Xeon), summing to 46 s.", "r²SCAN+rVV10+SOC single point with band energies (10 atoms, 48 k-points, bands at 14 k-points): 19 s on 16 vCPUs (Intel Xeon).", "Together these used 31 vCPU-minutes."]}}